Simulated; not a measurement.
{"formula": "Ca6Sb3As", "space_group": "P2_1/c", "property": "relaxed structure and formation energy", "method": {"name": "r²SCAN+rVV10", "program": "dft"}, "notes": ["A learned potential took the relaxation's first steps, and DFT finished it. No distortion of lower symmetry was looked for, except any that an order of spins or orbitals brings, so the crystal may be unstable against one.", "The values with spin–orbit coupling rest on a further run, with no atom moved. All the others leave it out.", "The hull is built from a list of measured and predicted phases of these elements, in the same method. Most of those were relaxed by a learned potential and then loosely by DFT, which in a few left the potential's cell as it was.", "A label such as Ca1 counts that element's sites, in the structure's order.", "The formation energy is relative to fcc Ca, rhombohedral Sb and grey As.", "Our list of phases has no other structure of this formula, so none was compared.", "The gap in r²SCAN+rVV10 is typically 20 to 30% too narrow, by our tests."], "structure": {"cell": {"a": 7.615, "b": 8.109, "c": 13.138, "beta": 124.8}, "sites": [["Ca", "4e", 0.1299, 0.1819, 0.4367], ["Ca", "4e", 0.2421, 0.701, 0.4237], ["Ca", "4e", 0.4003, 0.073, 0.2574], ["Sb", "2a", 0, 0, 0], ["Sb", "4e", 0.2222, 0.0742, 0.7461], ["As", "2d", 0.5, 0, 0.5]], "relaxed_in": "r²SCAN+rVV10", "before_relaxation": {"source": "a calculated one from the Alexandria database", "space_group": "P2_1/c", "cell": {"a": 7.654, "b": 8.167, "c": 13.212, "beta": 124.48}, "sites": [["Ca", "4e", 0.1304, 0.181, 0.4378], ["Ca", "4e", 0.24, 0.7021, 0.4217], ["Ca", "4e", 0.4008, 0.0725, 0.2575], ["Sb", "2a", 0, 0, 0], ["Sb", "4e", 0.2193, 0.0756, 0.7447], ["As", "2d", 0.5, 0, 0.5]]}}, "values": {"formation_energy_eV_per_atom": -1.19, "energy_above_hull_meV_per_atom": 73, "cohesive_energy_eV_per_atom": 3.66, "band_gap_eV": 1.28, "gap_is_direct": true, "least_direct_gap_eV": 1.28, "density_g_per_cm3": 3.39, "volume_Å3_per_atom": 33.31, "magnetic_order": "none", "formation_energy_with_spin_orbit_eV_per_atom": -1.19, "band_gap_with_spin_orbit_eV": 1.21, "least_direct_gap_with_spin_orbit_eV": 1.21, "dimensions_of_bonding": 3, "is_polar": false, "nearest_neighbours_Å": {"Ca–As": 2.85, "Ca–Sb": 3.03}, "neighbours": {"Ca1": "1 As at 2.85 Å and 4 Sb (2 at 3.04 to 3.15 and 2 at 3.56 to 3.81 Å)", "Ca2": "1 As at 2.91 Å, 4 Sb (3 at 3.03 to 3.43 and 1 at 4.04 Å) and 3 Ca (1 at 3.89, 1 at 3.91 and 1 at 4.02 Å)", "Ca3": "1 As at 2.88 Å and 3 Sb (1 at 3.05, 1 at 3.13 and 1 at 3.14 Å) [CaAsSb₃, with angles of 90 to 136°]", "Sb1": "6 Ca (2 at 3.03, 2 at 3.04 and 2 at 3.05 Å) [octahedron, angles 82 to 98°]", "Sb2": "8 Ca at 3.13 to 4.04 Å", "As": "6 Ca (2 at 2.85, 2 at 2.88 and 2 at 2.91 Å) [AsCa₆ octahedron, angles 85 to 95°]"}, "lowest_mixture_of_other_formulas": [{"formula": "Ca16Sb11", "space_group": "P-42_1m", "share_of_atoms": 0.623, "formation_energy_eV_per_atom": -1.224, "structure_is_from": "Alexandria"}, {"formula": "Ca3As2", "space_group": "Pnma", "share_of_atoms": 0.192, "formation_energy_eV_per_atom": -1.382, "structure_is_from": "our own calculations"}, {"formula": "Ca5Sb2As", "space_group": "Pnma", "share_of_atoms": 0.185, "formation_energy_eV_per_atom": -1.268, "structure_is_by_analogy": true}], "energy_above_that_mixture_meV_per_atom": 73}, "notes_on_the_results": {"notes": ["No moments survive from a start with parallel spins.", "The band gap is direct, at Γ."], "on_the_method": {"known_error": "On compounds with a large volume per atom in our tests, it missed measured formation enthalpies by 0.06 eV per atom and volumes by 1.7% on average. Its competing phases and elements may have used any of our builds. Put on one zero, their energies agreed within 0.13 meV per atom in nine of ten, but about one magnetic run in fifty ended in another state."}}, "run_times": {"relaxation_and_ground_state": ["The learned potential PET-MAD, first guess at the structure, which DFT may not use (20 atoms): 10 s on 4 vCPUs (AMD EPYC).", "r²SCAN+rVV10 single point, 2 runs (20 atoms): 11 s (18 k-points, spin-polarised) and 16 s (60 k-points) on 16 vCPUs (AMD EPYC).", "r²SCAN+rVV10 single point (20 atoms, 12 k-points): 21 s on 4 vCPUs (AMD EPYC).", "r²SCAN+rVV10 relaxation (20 atoms, 18 k-points, 4 steps): 12 s on 16 vCPUs (AMD EPYC).", "r²SCAN+rVV10 single point with band energies, 2 runs (20 atoms, 18 k-points): 14 s (bands at 22 k-points) and 27 s (bands at 68 k-points) on 16 vCPUs (AMD EPYC).", "r²SCAN+rVV10+SOC single point with band energies (20 atoms, 12 k-points, bands at 13 k-points): 30 s on 16 vCPUs (AMD EPYC).", "Together these used 31 vCPU-minutes."]}}